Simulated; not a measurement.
{"formula": "Mg4Cu3Au", "space_group": "P4/mmm", "property": "Mössbauer parameters", "of": {"nucleus": "197Au"}, "method": {"name": "r²SCAN", "program": "dft", "known_error": "Those of linear gold(I) were 11 to 38% too small, and those of square-planar gold(III) up to 1.9 mm/s off, most of all where the measured one is near zero."}, "notes": ["Spin–orbit coupling is left out, which can move the gradients at and beside Au. In our tests it moved some heavy elements' by next to nothing, and Bi's in Bi₂Se₃ by over half.", "The line was fitted to shifts from −1.47 to +2.45 mm/s, so one outside that range may be further off."], "caution": "Some of these results are doubtful; see the notes after them.", "structure": {"cell": {"a": 4.45, "c": 6.374}, "sites": [["Mg", "4i", 0, 0.5, 0.244], ["Cu", "1a", 0, 0, 0], ["Cu", "1b", 0, 0, 0.5], ["Cu", "1c", 0.5, 0.5, 0], ["Au", "1d", 0.5, 0.5, 0.5]], "relaxed_in": "r²SCAN", "starting_structure": "a calculated one from the Alexandria database"}, "values": {"sites": {"Au": {"isomer_shift_mm_per_s": null, "quadrupole_splitting_mm_per_s": 0.06}}}, "ground_state": {"method": "r²SCAN", "program": "dft", "energy_above_hull_meV_per_atom": 72, "magnetic_order": "none"}, "notes_on_the_results": {"notes": ["The parameters are for atoms at rest. Velocities are for the γ ray of 77.3 keV. The splitting has the sign of eQVzz, for the ground level's tabulated quadrupole moment Q of +547 mb (Stone, IAEA, INDC(NDS)-0833, 2021).", "At Au the isomer shift comes out as +4.81 mm/s.", "At Au, a coarser mesh of k-points changes the quadrupole splitting by 0.05 mm/s.", "So its gradient, in 10²¹ V/m², isn't given as a value: Vzz = +0.54 along c and η = 0.", "By Löwdin's projections in the DFT code, Au's d orbitals hold 9.82 electrons, and dxy + dx²−y² − (dxz + dyz)/2 − dz² is 0.00, with z along the axis of Vzz. These counts move charge from anions to cations, so they compare only between sites with like neighbours, and to about 0.03 electron. A positive imbalance makes Vzz more positive, but uneven p orbitals, which aren't counted, often outweigh it.", "The isomer shift is against a source in Pt, from the density at the nucleus by a straight line that is fitted to the measured shifts of 12 sites. It misses those by nearly a fifth of their range, so the shift isn't given as a value."]}, "run_times": {"this_property": ["r²SCAN single point with electric field gradients (8 atoms, 2,916 k-points): 1.8 min on 4 vCPUs (Intel Xeon).", "r²SCAN single point with electric field gradients on a coarser k-mesh as a check (8 atoms, 1,372 k-points): 20 s on 4 vCPUs (Intel Xeon).", "r²SCAN single point (8 atoms, 720 k-points): 27 s on 4 vCPUs (AMD EPYC).", "Together these used 10 vCPU-minutes."]}}